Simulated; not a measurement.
{"formula": "C15H20O3", "space_group": "P-1", "property": "spin–orbit splittings at the band edges", "method": {"name": "r²SCAN with spin–orbit coupling", "program": "dft", "known_error": "In our tests on 11 semiconductors with no atom heavier than tellurium, r²SCAN's split-off energies were typically 5% under the measured ones (in Carrier and Wei, arXiv:cond-mat/0403409), while its gaps are usually too narrow, and its spin splittings have had only one test against measurement (Sakano et al., arXiv:1205.3005)."}, "notes": ["The bands, and so the gap, were made self-consistent with spin–orbit coupling, with no atom moved.", "The crystal has an inversion, which with time reversal keeps every level twofold, so no band's spins are split.", "Coordinates of k are in the reciprocal axes of the conventional cell.", "The remaining notes are on the crystal's structure and ground state.", "In a crystal of molecules, the gap in r²SCAN+rVV10 was typically 35 to 45% narrower than by G₀W₀ in our tests."], "structure": {"cell": {"a": 5.829, "b": 7.531, "c": 14.903, "alpha": 96.27, "beta": 93.87, "gamma": 111.18}, "sites": [["C", "2i", 0.0141, 0.0063, 0.3171], ["C", "2i", 0.0236, 0.4647, 0.1749], ["C", "2i", 0.0579, 0.1814, 0.7487], ["C", "2i", 0.0678, 0.7954, 0.5599], ["C", "2i", 0.052, 0.6304, 0.1207], ["C", "2i", 0.0706, 0.3467, 0.6943], ["C", "2i", 0.145, 0.9678, 0.6197], ["C", "2i", 0.1292, 0.8212, 0.1829], ["C", "2i", 0.1548, 0.5406, 0.7545], ["C", "2i", 0.1594, 0.3513, 0.4395], ["C", "2i", 0.2448, 0.1544, 0.3187], ["C", "2i", 0.3174, 0.3251, 0.3782], ["C", "2i", 0.3513, 0.2188, 0.0452], ["C", "2i", 0.3624, 0.0656, 0.0989], ["C", "2i", 0.3938, 0.115, 0.6089], ["H", "2i", 0.042, 0.672, 0.8706], ["H", "2i", 0.124, 0.3943, 0.9192], ["H", "2i", 0.1143, 0.6863, 0.3406], ["H", "2i", 0.1649, 0.6537, 0.7131], ["H", "2i", 0.192, 0.7786, 0.5114], ["H", "2i", 0.1906, 0.3478, 0.6413], ["H", "2i", 0.1909, 0.6421, 0.0735], ["H", "2i", 0.2049, 0.484, 0.2096], ["H", "2i", 0.2132, 0.4836, 0.4867], ["H", "2i", 0.1884, 0.1632, 0.9949], ["H", "2i", 0.337, 0.3369, 0.0911], ["H", "2i", 0.306, 0.1209, 0.8242], ["H", "2i", 0.3125, 0.8552, 0.2189], ["H", "2i", 0.341, 0.5739, 0.7883], ["H", "2i", 0.3748, 0.1382, 0.273], ["H", "2i", 0.378, 0.1864, 0.5499], ["H", "2i", 0.4707, 0.224, 0.6683], ["H", "2i", 0.4965, 0.4364, 0.3762], ["H", "2i", 0.5235, 0.0433, 0.5958], ["H", "2i", 0.518, 0.2716, 0.0118], ["O", "2i", 0.1429, 0.9714, 0.1272], ["O", "2i", 0.2973, 0.2308, 0.7975], ["O", "2i", 0.4519, 0.968, 0.8831]], "relaxed_in": "r²SCAN+rVV10", "starting_structure": "a measured one from the Crystallography Open Database"}, "values": {"r²SCAN_gap_without_the_coupling_eV": 4.47, "r²SCAN_gap_with_the_coupling_eV": 4.47, "valence_top_at": "near k = (0.42, −0.46, 0.46)", "conduction_bottom_at": "near k = (0.04, 0.29, 0.21)", "valence_spin_splitting_meV": 0, "valence_spin_splitting_coefficient_α_eV_Å": 0, "conduction_spin_splitting_meV": 0, "conduction_spin_splitting_coefficient_α_eV_Å": 0}, "ground_state": {"method": "r²SCAN+rVV10", "program": "dft", "energy_above_hull_meV_per_atom": 124, "magnetic_order": "none"}, "notes_on_the_results": {"notes": ["Without the coupling, neither edge is a threefold level that lies clear of the other bands, so no split-off energy is given.", "The remaining notes are on the crystal's structure and ground state.", "Its volume ends 9% smaller than in the measured structure from which it began. The calculation leaves out thermal and zero-point expansion."]}, "run_times": {"this_property": ["r²SCAN single point, 2 runs (76 atoms): 13 s (18 k-points) and 30 s (80 k-points) on 16 vCPUs (Intel Xeon).", "r²SCAN single point with band energies, 3 runs (76 atoms, 18 k-points): from 14 s (bands at 38 k-points) to 22 s (bands at 80 k-points) on 16 vCPUs, summing to 52 s.", "r²SCAN+SOC single point with band energies (76 atoms, 18 k-points, with a search for the band edges over many further k-points): 38 s on 16 vCPUs (Intel Xeon).", "Together these used 35 vCPU-minutes."]}}